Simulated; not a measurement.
{"formula": "Ti5Sb3S", "space_group": "P6_3/mcm", "property": "relaxed structure and formation energy", "method": {"name": "r²SCAN", "program": "dft", "known_error": "On compounds other than oxides and halides in our tests, it missed measured formation enthalpies by 0.06 eV per atom and volumes by 1.6% on average. Its competing phases and elements may have used any of our builds. Put on one zero, their energies agreed within 0.13 meV per atom in nine of ten, but about one magnetic run in fifty ended in another state."}, "notes": ["A learned potential took the relaxation's first steps, and DFT finished it. No distortion of lower symmetry was looked for, except any that an order of spins or orbitals brings, so the crystal may be unstable against one.", "The values with spin–orbit coupling rest on a further run, with no atom moved. All the others leave it out.", "The hull is built from a list of measured and predicted phases of these elements, in the same method. Most of those were relaxed by a learned potential and then loosely by DFT, which in a few left the potential's cell as it was.", "In our tests the cohesive energies of 22 transition metals missed by 0.4 eV per atom on average, and a compound carries its elements' errors in proportion.", "The states at the Fermi level are averaged over about 0.1 eV.", "A label such as Ti1 counts that element's sites, in the structure's order.", "Our list of phases has no other structure of this formula, so none was compared."], "values": {"formation_energy_eV_per_atom": -0.786, "energy_above_hull_meV_per_atom": 49, "cohesive_energy_eV_per_atom": 4.57, "band_gap_eV": 0.0, "states_at_fermi_level_per_eV_per_atom": 0.65, "unenhanced_sommerfeld_coefficient_mJ_per_K2_per_mol_of_atoms": 1.53, "density_g_per_cm3": 6.59, "volume_Å3_per_atom": 17.84, "magnetic_order": "none", "formation_energy_with_spin_orbit_eV_per_atom": -0.785, "band_gap_with_spin_orbit_eV": 0.0, "states_at_fermi_level_with_spin_orbit_per_eV_per_atom": 0.65, "dimensions_of_bonding": 3, "is_polar": false, "nearest_neighbours_Å": {"Ti–S": 2.44, "Ti–Sb": 2.8}, "neighbours": {"Ti1": "6 Sb at 2.84 Å and 8 Ti (2 at 2.91 and 6 at 3.40 Å)", "Ti2": "2 S at 2.44 Å (73° apart), 5 Sb (2 at 2.80, 1 at 2.82 and 2 at 3.16 Å) and 6 Ti (2 at 3.39 and 4 at 3.40 Å)", "Sb": "9 Ti at 2.80 to 3.16 Å and 2 Sb at 3.31 Å", "S": "6 Ti at 2.44 Å [STi₆ octahedron]"}, "lowest_mixture_of_other_formulas": [{"formula": "Ti10Sb6S", "space_group": "P-31m", "share_of_atoms": 0.63, "formation_energy_eV_per_atom": -0.737, "structure_is_from": "our own calculations"}, {"formula": "TiSb", "space_group": "P6_3/mmc", "share_of_atoms": 0.222, "formation_energy_eV_per_atom": -0.567, "structure_is_from": "the Materials Project"}, {"formula": "TiS", "space_group": "P-6m2", "share_of_atoms": 0.148, "formation_energy_eV_per_atom": -1.651, "structure_is_from": "the Materials Project"}], "energy_above_that_mixture_meV_per_atom": 49}, "structure": {"cell": {"a": 7.985, "c": 5.814}, "sites": [["Ti", "4d", "1/3", "2/3", 0], ["Ti", "6g", 0.2454, 0, 0.25], ["Sb", "6g", 0.5988, 0, 0.25], ["S", "2b", 0, 0, 0]], "relaxed_in": "r²SCAN", "before_relaxation": {"source": "a guess, made by putting other elements into another crystal's structure, and relaxing or resizing it with learned potentials", "space_group": "P6_3/mcm", "cell": {"a": 8.043, "c": 5.725}, "sites": [["Ti", "4d", "1/3", "2/3", 0], ["Ti", "6g", 0.2434, 0, 0.25], ["Sb", "6g", 0.5978, 0, 0.25], ["S", "2b", 0, 0, 0]]}}, "notes_on_the_results": {"notes": ["The formation energy is relative to ω-Ti (lower in r²SCAN than its usual form), rhombohedral Sb and orthorhombic S₈.", "The relaxed crystal is itself among the listed phases, one built by analogy with a form of Zr₅Sb₃S.", "No lower state came from starting with parallel or opposed spins. The first, coarse run had moments, which died in the relaxation."]}, "run_times": {"relaxation_and_ground_state": ["The learned potential PET-MAD, first guess at the structure, which DFT may not use (18 atoms): 11 s on 4 vCPUs (AMD EPYC).", "r²SCAN single point, 7 runs (18 atoms): from 14 s (150 k-points, light settings) to 83 s (150 k-points, spin-polarised, light settings) on 4 vCPUs (Intel Xeon), summing to 4.6 min.", "r²SCAN single point, 5 runs: from 6 s (18 atoms, 441 k-points) to 2.1 min (36 atoms, 108 k-points, spin-polarised, light settings) on 16 vCPUs, summing to 3.5 min.", "r²SCAN relaxation, 2 runs (18 atoms, 175 k-points, spin-polarised, 5 steps): 12 to 20 s each on 16 vCPUs.", "r²SCAN single point with band energies (18 atoms, 175 k-points, bands at 96 k-points): 22 s on 16 vCPUs (Intel Xeon).", "r²SCAN single point with density of states (18 atoms, 80 k-points, 640-point k-mesh for the density of states): 14 s on 16 vCPUs (Intel Xeon).", "r²SCAN+SOC single point with density of states (18 atoms, 80 k-points, 640-point k-mesh for the density of states): 28 s on 16 vCPUs (AMD EPYC).", "Together these used 1.7 vCPU-hours."]}}